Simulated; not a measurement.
{"formula": "Pb4Zr3TiO12", "space_group": "Cm", "property": "refractive index and optical absorption", "method": {"name": "r²SCAN by independent particles, moved to HSE06's gap, without excitons, local fields, phonons or spin–orbit coupling", "program": "dft", "known_error": "In our tests on 54 crystals with direct gaps over 1.2 eV, it missed the refractive index measured below the gap by 3% on average, while Abbe numbers were about a quarter too high, and absorption near the edge was often only half the measured."}, "notes": ["If p, d or f levels of Pb form a band edge, spin–orbit coupling mixes them, which can shrink the spread between polarisations.", "The onsets share the error of HSE06's gap. In our tests on 25 oxides of early transition metals to which it gave 2 to 4 eV, HSE06 missed the measured gap, mostly an edge of absorption, by 0.4 eV on average, and was usually too wide.", "The remaining notes are on the crystal's structure and ground state.", "In a wide-gap oxide of Ti, V, Nb, Ta, Mo or W, the gap in r²SCAN is typically 0 to 15% below the measured edge of absorption, by our tests.", "With spin–orbit coupling a gap in r²SCAN is usually too narrow, so it needn't be nearer the real one than the gap without."], "caution": "Some of these results are doubtful; see the notes after them.", "values": {"refractive_index_at_long_wavelengths": 2.32, "electronic_permittivity": 5.38, "refractive_index_at_589_nm": 2.4, "refractive_index_at_589_nm_by_polarisation": {"at 41° from a": 2.36, "along b": 2.42, "at 42° from c": 2.43}, "birefringence_at_long_wavelengths": 0.058, "birefringence_at_589_nm": 0.07, "abbe_number": 22, "onset_of_direct_absorption_at_1_per_μm_eV": 4.05, "onset_above_band_gap_eV": 0.07, "onset_of_direct_absorption_at_10_per_μm_eV": 4.55, "direct_absorption_at_589_nm_per_μm": 0, "efficiency_of_an_ideal_solar_cell_0.5_μm_thick_by_direct_absorption_percent": 0.0}, "structure": {"cell": {"a": 11.717, "b": 11.62, "c": 4.187, "beta": 91.04}, "sites": [["Pb", "2a", 0, 0, 0], ["Pb", "2a", 0.4882, 0, 0.0007], ["Pb", "4b", 0.2388, 0.2431, 0.9941], ["Zr", "2a", 0.7169, 0, 0.5518], ["Zr", "4b", 0.4684, 0.2524, 0.5506], ["Ti", "2a", 0.2217, 0, 0.5313], ["O", "2a", 0.2031, 0, 0.1003], ["O", "2a", 0.697, 0, 0.0725], ["O", "4b", 0.0772, 0.3811, 0.5991], ["O", "4b", 0.085, 0.1171, 0.6028], ["O", "4b", 0.324, 0.1224, 0.5955], ["O", "4b", 0.3277, 0.3656, 0.5997], ["O", "4b", 0.4475, 0.2468, 0.0699]], "relaxed_in": "r²SCAN", "starting_structure": "a calculated one from the Open Quantum Materials Database"}, "ground_state": {"method": "r²SCAN", "program": "dft", "energy_above_hull_meV_per_atom": 34, "magnetic_order": "none"}, "notes_on_the_results": {"notes": ["Every transition is moved up by 0.62 eV, which makes the least direct gap 3.98 eV, as in HSE06. That is also its band gap.", "The transition across r²SCAN's least direct gap, at Γ, is allowed: its Kane energy 2|p|²/m is 2.55 eV, as a mean over polarisations. That is summed over the 2 transitions within about 0.03 eV of the lowest. Another strong transition lies only 0.14 eV higher, and isn't counted.", "Some polarisation reaches 1 per μm at 4.01 eV, and at 4.15 eV all of them do, a spread of 0.13 eV. The first polarisation lies at 5° from a and the last along c, 84° apart.", "Up to 11 eV, the mean ε₂, smoothed, has a peak of 9.8 at 7.1 eV.", "Spin–orbit coupling, which is left out, narrows the band gap by 0.25 eV, and may move the onsets by as much."]}, "run_times": {"this_property": ["HSE06 single point with band energies (20 atoms, 24 k-points, bands at 2 k-points): 43 s on 16 vCPUs (AMD EPYC).", "r²SCAN single point with independent-particle optics, 2 runs (20 atoms, 64 k-points): 53 s (1 k-point for the optics, 52 empty bands) and 19 min (81 empty bands) on 4 vCPUs (AMD EPYC).", "Together these used 92 vCPU-minutes."]}}